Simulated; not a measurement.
{"formula": "Sc2CoGeSi", "space_group": "C2/m", "property": "plasma frequency and Fermi velocity", "method": {"name": "r²SCAN", "program": "The DFT code and BoltzTraP2 26.3.1", "known_error": "In our tests on 28 metals, its plasma frequencies missed the measured ones by 13% in the median and were mostly too high, most of all in the magnets Fe and FeSn, at 1.7 and 2.6 times the measured."}, "notes": ["BoltzTraP2 interpolated the bands from 1326 irreducible k-points. The sums over the Fermi surface are at 300 K, without spin–orbit coupling. The plasma frequency is Drude's, unscreened. All electrons are taken to have one mean free path λ, which isn't calculated. Correlations that make electrons heavier are left out.", "These are the figures of the magnetic order that is given, and can change much with that order.", "The remaining notes are on the crystal's structure and ground state.", "r²SCAN puts the magnetic metals Cr, Fe and Co too low in energy beside many of their compounds, so one that has been made can seem unstable, most of all where that element is among its competing phases.", "r²SCAN can give a metal moments that are too large, or that the real one lacks, and can choose the wrong order."], "caution": "The crystal's structure or ground state is in some doubt; see the notes after the results.", "structure": {"cell": {"a": 9.858, "b": 3.974, "c": 9.547, "beta": 118.65}, "sites": [["Sc", "4i", 0.0026, 0, 0.3333], ["Sc", "4i", 0.1829, 0, 0.1089], ["Co", "4i", 0.2703, 0, 0.622], ["Ge", "4i", 0.4813, 0, 0.1271], ["Si", "4i", 0.3541, 0, 0.4315]], "relaxed_in": "r²SCAN", "starting_structure": "a calculated one, made by putting other elements into a structure from the Materials Project or the Crystallography Open Database and relaxing it with the learned potential PET-OMat"}, "values": {"plasma_frequency_eV": 1.84, "rms_fermi_velocity_1e5_m_per_s": 1.94, "resistivity_times_mean_free_path_1e-16_ohm_m2": 31.9, "lowest_plasma_frequency_eV": 1.44, "highest_plasma_frequency_eV": 2.14, "resistivity_times_mean_free_path_along_best_axis_1e-16_ohm_m2": 21.8, "resistivity_times_mean_free_path_along_worst_axis_1e-16_ohm_m2": 51.1}, "ground_state": {"method": "r²SCAN", "program": "dft", "energy_above_hull_meV_per_atom": 3, "magnetic_order": "antiferromagnetic", "kind_of_order_is_decided_in_this_method": false}, "notes_on_the_results": {"notes": ["The plasma frequency is 2.14 eV along b, 1.86 at 4° from a and 1.44 at 4° from the normal to the ab plane, with a root mean square of 1.84. On their own k-mesh, these sums have 0.56 states per eV and atom at the Fermi level.", "The resistivity times λ is 21.8 × 10⁻¹⁶ Ω m² along b, 34.8 at 14° from a and 51.1 at 14° from the normal to the ab plane, with a harmonic mean of 31.9.", "The remaining notes are on the crystal's structure and ground state.", "The magnetic order is undecided, since the lowest states are too close to rank with confidence."]}, "run_times": {"this_property": ["r²SCAN single point with band energies, 9 runs (20 atoms, 392 k-points, spin-polarised): from 83 s (bands at 69 k-points) to 3.5 min (bands at 442 k-points) on 16 vCPUs (AMD EPYC), summing to 23 min.", "BoltzTraP2, band interpolation and Boltzmann transport, 4 runs (20 atoms, 20 bands): from 6 s (69 irreducible k-points) to 19 s (1,326 irreducible k-points) on 4 vCPUs (AMD EPYC), summing to 40 s.", "Together these used 6.3 vCPU-hours."]}}